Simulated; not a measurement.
{"formula": "RhPd2Bi", "space_group": "P4/mmm", "property": "orbital make-up of the electronic states", "method": {"name": "r²SCAN, with Löwdin's projections of the states", "program": "our DFT code", "known_error": "In our tests on 61 crystals, our DFT code and VASP agreed within 0.05 eV on a centre and 1 point on a share nine times in ten, but another choice of orbitals often changes a share by 10 to 60% of itself, and typically moves a centre by 0.1 eV, or by 0.3 for an early metal's d and 0.7 for a metal's p."}, "notes": ["Our DFT code projects the states on free atoms' orbitals, made orthogonal by Löwdin's method, and our own script averages over energy, so counts and shares are approximate.", "A shell's centre is the mean energy of the middle 80% of its filled states, over all its element's atoms, and its marks are the means around their 10% and 90% points. Its count includes its share of the bonds, so a formally empty shell has one too.", "Energies are from the Fermi level, and states are counted down to −12 eV, or −17 for Bi 6s and Bi 6p. A shell may have gaps between its marks, so its centre is a mean and needn't be a level. Weight in a distant band can pull a mark far out, and the centre too.", "Densities of states are of both spins, and are converged to about 5%, except beside narrow peaks and in dips. Those at the Fermi level are averaged over about 0.1 eV, so beside a steep edge they take in its tail.", "The rest of the states lies in shells that aren't named, such as most elements' outer s, or in no orbital, as between the atoms. Most metals' empty p shells aren't projected on, so their neighbours' counts and shares take in part of that weight.", "These states are calculated without spin–orbit coupling, which would split Bi 6p."], "values": {"filled_shells": {"Rh 4d": {"electrons_per_atom": 8.5, "centre_eV": -2.06, "lower_mark_eV": -4.4, "upper_mark_eV": -0.6}, "Pd 4d": {"electrons_per_atom": 9.3, "centre_eV": -2.91, "lower_mark_eV": -4.7, "upper_mark_eV": -1.1}, "Bi 6s": {"electrons_per_atom": 1.7, "centre_eV": -11.58, "lower_mark_eV": -12.7, "upper_mark_eV": -3.4}, "Bi 6p": {"electrons_per_atom": 2.9, "centre_eV": -4.8, "lower_mark_eV": -6.2, "upper_mark_eV": -2.1}}, "states_at_the_fermi_level_per_eV_per_atom": 0.34, "mean_states_per_eV_per_atom_in_ranges_from_the_fermi_level": {"−1.5 to 0 eV": 1.18, "−0.3 to 0 eV": 0.52, "0 to 0.3 eV": 0.31, "0 to 1.5 eV": 0.52}, "shares_at_the_fermi_level_percent": {"Rh 4d": 48, "Pd 4d": 40, "Bi 6p": 9, "Bi 6s": 2, "the rest": 2}, "states_at_the_fermi_level_per_eV_per_atom_of_its_element": {"Rh 4d": 0.65, "Pd 4d": 0.27, "Bi 6s": 0.022, "Bi 6p": 0.12}}, "structure": {"cell": {"a": 4.002, "c": 4.183}, "sites": [["Rh", "1a", 0, 0, 0], ["Pd", "2e", 0, 0.5, 0.5], ["Bi", "1c", 0.5, 0.5, 0]], "relaxed_in": "r²SCAN", "starting_structure": "a calculated one from the Alexandria database"}, "ground_state": {"method": "r²SCAN", "program": "our DFT code", "energy_above_hull_meV_per_atom": 68, "magnetic_order": "none"}, "notes_on_the_results": {"notes": ["Within 1.5 eV of the Fermi level the density of states, per eV and atom and averaged over about 0.1 eV, is highest (2.18) at −1.30 eV. Within 1.5 eV of the Fermi level it is lowest (0.30) at +0.15 eV."]}, "run_times": {"this_property": ["Our DFT code, r²SCAN single point with density of states (4 atoms, 9×9×9 k-mesh, 16×16×16 k-mesh for the density of states): 21 s on 4 vCPUs (Intel Xeon)."]}}